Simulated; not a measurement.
{"material": "ZrO2 with Y on 12.5% of the cation sites and compensating vacancies on 3.12% of the O sites, as a (111) film at -2% biaxial strain", "wanted": "its permittivity, stiffness and piezoelectric constants", "series": ["ZrO2 with 2n Y on cation sites and n anion vacancies, in a cell of 32 formula units, as a (111) film at -2% strain: the number n changes", "Fluorite oxides with 4 Y on cation sites and 2 anion vacancies, in a cell of 32 formula units, as a (111) film at -2% strain: the host changes", "ZrO2 with 4 X on cation sites and 2 anion vacancies, in a cell of 32 formula units, as a (111) film at -2% strain: the element X changes", "ZrO2 with 4 Y on cation sites and 2 anion vacancies, in a cell of 32 formula units, as a (111) film: the strain changes"], "method": "Plane-wave PAW DFT in our DFT code, at 0 K, in a neutral periodic cell of 32 formula units, Zr28Y4O62, with a smooth cutoff centred at 570 eV (510 in HSE06). Structures were searched with the learned potential PET-MAD, and relaxed on the forces of r²SCAN+rVV10. The cations are in one fixed quasi-random arrangement. Vacancies and guest anions are on the lowest sites that a search of each stress-free phase found. The search for the tetragonal phase leans against forms in which Hf and Zr lose their eighth bond, so such a form can lie lower. The film is a bulk cell with no surfaces, whose plane is held at this strain from the same composition's stress-free polar phase (positive is tensile). It can stretch and shear out of that plane. The other phases are clamped to that plane, each in the lowest of the orientations that fit it best. One that wasn't found may last in an orientation that fits less well. Values in r²SCAN, PBEsol and LDA are each relaxed again in that functional, on its own lattice. Gaps are between the last filled and the first empty level on four k-points that include Γ, after a search for lower electronic states, and HSE06's are on the r²SCAN+rVV10 structures. Optical permittivities and Born charges are by perturbation theory, on k-points that our DFT code refines. The ions' harmonic response, the stiffness and the Berry phases are by finite differences on the k-point (¼, ¼, ¼).", "definitions": "Permittivities are relative and at fixed strain, stiffnesses are at fixed field, and piezoelectric constants are the proper ones. All are those of one domain, with no part from moving walls, hopping defects or a change of phase. Axes 1, 2 and 3 are x, y and z, which lie along or near each cell's a, b and c. In the polar phase a is the long axis, and c points along the polarisation as counted from the fluorite structure. The tetragonal phase has a cell like the fluorite's, and its fourfold axis is that of its largest shift, which is usually a. d33f is along the normal of the film, with the plane across it clamped. A mean is a third of the trace. Stiffnesses are the slopes of the stress in the strained state, and C13 is that of σ3. The effective polar frequency is that at which one vibration with all the Born charges' strength would give the ions' part of the permittivity. The shifts are means along axis 3, for a field or a strain along it, and linearity is tested only there. Coordinations are Hoppe's effective ones.", "known_errors": ["Mean errors of r²SCAN+rVV10 against measurements at room temperature, with marks that were set beforehand: monoclinic and polar fluorites' static permittivity, 17% on 4 values (mark 25%); bulk yttria-stabilised zirconia's static permittivity, 21% on 4 values (mark 20%) and 44% on 1 change with doping, which misses; doped tetragonal and cubic films' static permittivity, 41% on 6 values (mark 25%), which misses; yttria-stabilised zirconia's optical permittivity, 9% on 1 value (mark 10%).", "For HfO2 and its alloys alone, the sizes were off by these amounts: static permittivity −31 to +145% (8 values).", "For ZrO2 and its alloys alone, the sizes were off by these amounts: static permittivity −11 to +27% (6 values); optical permittivity +9% (1 value).", "Laboratories differ by up to about half on these permittivities. Stiffnesses, piezoelectric constants, strained films and uncompensated vacancies weren't checked against measurements.", "Against denser k-meshes, in one or two doped cells, the semilocal permittivities, stiffnesses and e33 moved by 0.2% at most, and the shears' e by under 2%, but the one k-point splits tetragonal HfO2's two equal principal values by up to 6%.", "In 16 polar cells VASP, along our DFT code's patterns of shifts, differed on average by 2.9% in the ions' part of ε33, 3.7% in e33 and 0.6% in C33.", "In 3 doped hafnias, the standard deviation between two or three quasi-random arrangements was 0 to 2% in the monoclinic phase's mean static permittivity, 1 to 5% in the polar one's, 18 to 39% in the tetragonal one's and 7 to 43% in e33.", "In 5 doped zirconias, the standard deviation between two or three quasi-random arrangements was 0 to 1% in the monoclinic phase's mean static permittivity, 1 to 10% in the polar one's, 2 to 7% in the tetragonal one's and 3 to 32% in e33."], "doubts": ["Some of these results are doubtful; see the notes after them."], "phases": {"polar orthorhombic (Pca2₁)": {"not_found": "It relaxed to a structure nearer to the tetragonal phase. It ended 0.18 Å rms from the pure tetragonal phase, with 0 atoms over 0.7 Å from its sites, and 13% of the way to the polar phase."}, "tetragonal (P4₂/nmc)": {"orientation": "It has its fourfold axis at about 55° to the film's normal.", "mean_static_permittivity": {"r²SCAN+rVV10": 34.6, "r²SCAN": 34.3, "PBEsol": 38.6, "LDA": 31.4}, "static_permittivity_normal_to_the_film": {"r²SCAN+rVV10": 37.0, "r²SCAN": 38.8, "PBEsol": 42.8, "LDA": 34.5}, "static_permittivity's_principal_values": {"r²SCAN+rVV10": [26.7, 36.2, 41.0], "r²SCAN": [27.5, 35.3, 40.1], "PBEsol": [28.8, 39.2, 47.9], "LDA": [25.8, 32.8, 35.6]}, "mean_optical_permittivity": {"r²SCAN+rVV10": 4.94, "r²SCAN": 4.92, "PBEsol": 5.39, "LDA": 5.41}, "gap_eV": {"r²SCAN+rVV10": 4.41, "r²SCAN": 4.4, "PBEsol": 3.88, "LDA": 3.88, "HSE06": 5.55}, "lattice_constants_A": {"r²SCAN+rVV10": [5.132, 5.12, 5.121], "r²SCAN": [5.143, 5.136, 5.137], "PBEsol": [5.118, 5.106, 5.108], "LDA": [5.074, 5.058, 5.062]}, "share_of_Hf_and_Zr_with_eight_bonds_of_those_that_vacancies_allow": {"r²SCAN+rVV10": 0.81, "r²SCAN": 0.62, "PBEsol": 0.76, "LDA": 0.95}, "what_explains_them_in_r²SCAN+rVV10": {"angles_deg": [87.9, 89.7, 89.2], "volume_per_cation_site_A3": 33.62, "density_g_per_cm3": 6.023, "by_element": {"Y": {"coordination": 7.8, "bond_A": 2.324, "bader_charge_e": 2.26, "mean_born_charge_e": 3.98, "shift_against_O_pm_per_MV_per_cm": 0.93}, "Zr": {"coordination": 6.8, "bond_A": 2.152, "bader_charge_e": 2.69, "mean_born_charge_e": 5.39, "shift_against_O_pm_per_MV_per_cm": 1.19}, "O": {"coordination": 3.5, "bond_A": 2.169, "bader_charge_e": -1.36, "mean_born_charge_e": -2.69}}, "mean_stress_in_the_plane_GPa": -2.7, "anions'_mean_tetragonal_shift_along_a_b_c_A": [0.09, 0.14, 0.07], "vacancies'_and_guest_anions'_sites": [{"what": "anion vacancy", "bonded_sites": ["Zr", "Zr", "Zr", "Zr"], "nearest_dopant_A": 4.1, "nearest_vacancy_A": 6.2}, {"what": "anion vacancy", "bonded_sites": ["Zr", "Zr", "Zr", "Zr"], "nearest_dopant_A": 4.2, "nearest_vacancy_A": 6.2}], "effective_polar_frequency_per_cm": 245, "ions'_part_of_the_permittivity_33": {"linear": 29.8, "between fields of ±1 MV/cm": 29.9}}}, "monoclinic (P2₁/c)": {"not_found": "It relaxed to a structure nearer to the tetragonal phase. It ended 0.21 Å rms from the pure tetragonal phase, with 0 atoms over 0.7 Å from its sites, and 13% of the way to the polar phase."}}, "changes": {"from": "ZrO2 with Y on 12.5% of the cation sites and compensating vacancies on 3.12% of the O sites, as a (111) film at 0% biaxial strain", "the tetragonal phase's static permittivity normal to the film, with its fourfold axis at about 55° to the film's normal": {"r²SCAN+rVV10": 7.5, "r²SCAN": 8.6, "PBEsol": 11.2, "LDA": 4.7, "methods_agree_on_the_sign": "yes", "note": "In at least one method the other case's tetragonal cell is far from its pure phase."}}, "r²SCAN+rVV10_structure_of_the_tetragonal_phase": {"cell_A": [[10.261, 0.24, 0.14], [-0.093, 10.239, 0.14], [-0.093, 0.24, 10.239]], "fractional_positions": {"Y": "0.9965 0.9940 0.0049; 0.5031 0.2454 0.2509; 0.4972 0.4942 0.5023; 0.7479 0.7479 0.4935", "Zr": "0.9965 0.4922 0.0014; 0.2491 0.2497 0.9973; 0.2402 0.7387 0.9959; 0.4924 0.0097 0.9930; 0.4966 0.5010 0.9958; 0.7471 0.2468 0.9998; 0.7549 0.7385 0.9847; 0.0110 0.2412 0.2402; 0.9900 0.7404 0.2416; 0.2654 0.9965 0.2487; 0.2494 0.4963 0.2486; 0.4891 0.7365 0.2622; 0.7624 0.0089 0.2609; 0.7392 0.5091 0.2406; 0.0076 0.0019 0.5023; 0.0105 0.5110 0.5058; 0.2524 0.2430 0.5056; 0.2466 0.7552 0.5018; 0.4958 0.9973 0.5064; 0.7405 0.2330 0.5150; 0.0031 0.2448 0.7512; 0.9959 0.7456 0.7453; 0.2491 0.9935 0.7583; 0.2518 0.4952 0.7504; 0.4990 0.2521 0.7519; 0.4904 0.7441 0.7441; 0.7583 0.9932 0.7553; 0.7514 0.4930 0.7363", "O": "0.1324 0.1101 0.1417; 0.1201 0.3556 0.1068; 0.1229 0.6033 0.1294; 0.1302 0.8506 0.1348; 0.3768 0.1379 0.1101; 0.3659 0.3929 0.1274; 0.3769 0.6393 0.1191; 0.4067 0.8930 0.1438; 0.6312 0.0944 0.1306; 0.6245 0.3772 0.1123; 0.6283 0.6428 0.1265; 0.8785 0.1384 0.1242; 0.8768 0.3852 0.1511; 0.8816 0.6308 0.1124; 0.8420 0.8734 0.1280; 0.1165 0.1527 0.3918; 0.0926 0.4027 0.3530; 0.1089 0.6583 0.3869; 0.1543 0.9090 0.3892; 0.3681 0.1053 0.3727; 0.3635 0.3614 0.3825; 0.3538 0.6176 0.3669; 0.3963 0.8546 0.3978; 0.6249 0.1148 0.3967; 0.6688 0.3674 0.3697; 0.6145 0.6195 0.3715; 0.6360 0.8711 0.3327; 0.8722 0.1397 0.3747; 0.8713 0.5939 0.3646; 0.9027 0.8763 0.3725; 0.1347 0.1075 0.6359; 0.1148 0.3578 0.6116; 0.1345 0.6093 0.6296; 0.1105 0.8576 0.6230; 0.3905 0.1355 0.6145; 0.3615 0.3762 0.6404; 0.3793 0.6379 0.6232; 0.3583 0.8852 0.6360; 0.6323 0.1102 0.6438; 0.6197 0.3542 0.6250; 0.6303 0.6120 0.6359; 0.6085 0.8646 0.6267; 0.8873 0.1344 0.6259; 0.8651 0.3856 0.6029; 0.8896 0.6324 0.6236; 0.8659 0.8900 0.6254; 0.1195 0.1406 0.8828; 0.1271 0.3876 0.8628; 0.1066 0.6355 0.8854; 0.1368 0.8791 0.8739; 0.3679 0.1116 0.8635; 0.3851 0.3606 0.8873; 0.3569 0.6091 0.8717; 0.3871 0.8588 0.8899; 0.6094 0.1528 0.8927; 0.6289 0.3969 0.8666; 0.6045 0.6479 0.8838; 0.6429 0.8999 0.9058; 0.8591 0.1130 0.8709; 0.8835 0.3552 0.8826; 0.8566 0.6028 0.8707; 0.8852 0.8524 0.8716"}}, "notes_on_the_results": {"doubts": ["In r²SCAN and PBEsol the tetragonal cell has distorted with the cell's own period, and only 62 to 76% of the Hf and Zr that could have eight bonds keep them. That can halve its permittivity. The other methods are in a less distorted form."]}, "run_times": ["one phase's search with PET-MAD, and its r²SCAN+rVV10 relaxations in our DFT code, 3 runs (94 atoms): 1,100 to 1,685 s each on 4 vCPUs (AMD EPYC).", "one phase's search with PET-MAD, and its r²SCAN+rVV10 relaxations in our DFT code, 3 runs (94 atoms): 1,841 to 2,904 s each on 8 vCPUs (AMD EPYC).", "one phase's r²SCAN+rVV10 relaxations in our DFT code as a clamped film, with starts and steps from PET-MAD, 3 runs (94 atoms): 435 to 674 s each on 8 vCPUs (Intel Xeon).", "r²SCAN+rVV10 relaxations and responses to fields and strains, for 1 phase, in our DFT code (94 atoms): 1,613 s on 16 vCPUs (Intel Xeon).", "the phases relaxed again in r²SCAN, in our DFT code, with steps from PET-MAD (94 atoms): 131 s on 8 vCPUs (Intel Xeon).", "r²SCAN relaxations and responses to fields and strains, for 1 phase, in our DFT code (94 atoms): 575 s on 16 vCPUs (Intel Xeon).", "the phases relaxed again in PBEsol, in our DFT code, with steps from PET-MAD (94 atoms): 82 s on 8 vCPUs (Intel Xeon).", "PBEsol relaxations and responses to fields and strains, for 1 phase, in our DFT code (94 atoms): 387 s on 16 vCPUs (Intel Xeon).", "the phases relaxed again in LDA, in our DFT code, with steps from PET-MAD (94 atoms): 333 s on 8 vCPUs (Intel Xeon).", "LDA relaxations and responses to fields and strains, for 1 phase, in our DFT code (94 atoms): 386 s on 16 vCPUs (Intel Xeon).", "HSE06 single points in our DFT code, with a search for lower electronic states (94 atoms): 12 s on one H100."]}